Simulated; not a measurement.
{"formula": "Ti2O(AsO4)2·H2O", "space_group": "C2", "property": "refractive index and optical absorption", "method": {"name": "r²SCAN by independent particles, moved to HSE06's gap, without excitons, local fields, phonons or spin–orbit coupling", "program": "dft", "known_error": "In our tests on 54 crystals with direct gaps over 1.2 eV, it missed the refractive index measured below the gap by 3% on average, while Abbe numbers were about a quarter too high, and absorption near the edge was often only half the measured."}, "notes": ["The onsets share the error of HSE06's gap. In our tests on 35 oxides of early transition metals to which it gave over 4 eV, HSE06's gap was always wider than the measured one, mostly an edge of absorption, by 1.0 eV on average.", "Coordinates of k are in the reciprocal axes of the conventional cell.", "The remaining notes are on the crystal's structure and ground state.", "In a wide-gap oxide of Ti, V, Nb, Ta, Mo or W, the gap in r²SCAN is typically 0 to 15% below the measured edge of absorption, by our tests."], "structure": {"cell": {"a": 7.695, "b": 7.154, "c": 7.534, "beta": 117.76}, "sites": [["Ti", "4c", 0.2207, 0, 0.218], ["H", "4c", 0.054, 0.2837, 0.438], ["As", "2a", 0, 0.6031, 0], ["As", "2b", 0, 0.8741, 0.5], ["O", "2a", 0, 0.0657, 0], ["O", "2b", 0, 0.3709, 0.5], ["O", "4c", 0.1107, 0.4646, 0.9037], ["O", "4c", 0.1155, 0.0166, 0.4113], ["O", "4c", 0.1663, 0.736, 0.1873], ["O", "4c", 0.1685, 0.7421, 0.6842]], "relaxed_in": "r²SCAN", "starting_structure": "a guess, made by putting other elements into another crystal's structure, and relaxing or resizing it with learned potentials"}, "values": {"refractive_index_at_long_wavelengths": 1.92, "electronic_permittivity": 3.67, "refractive_index_at_589_nm": 1.96, "refractive_index_at_589_nm_by_polarisation": {"at 14° from c": 1.94, "along b": 1.96, "at 42° from a": 1.99}, "birefringence_at_long_wavelengths": 0.039, "birefringence_at_589_nm": 0.046, "abbe_number": 27, "onset_of_direct_absorption_at_1_per_μm_eV": 5.05, "onset_above_band_gap_eV": 0.1, "onset_of_direct_absorption_at_10_per_μm_eV": 5.14, "direct_absorption_at_589_nm_per_μm": 0, "efficiency_of_an_ideal_solar_cell_0.5_μm_thick_by_direct_absorption_percent": 0.0}, "ground_state": {"method": "r²SCAN", "program": "dft", "energy_above_hull_meV_per_atom": 0, "magnetic_order": "none"}, "notes_on_the_results": {"notes": ["Every transition is moved up by 1.30 eV, which makes the least direct gap 5.05 eV, as in HSE06. The band gap in HSE06 is 4.95 eV, and without phonons nothing is absorbed between the two.", "The transition across r²SCAN's least direct gap, at the zone-boundary point k = (0.5, 0.5, −0.5), is weak: its Kane energy 2|p|²/m is 0.14 eV, as a mean over polarisations. No transition at that point up to 3.0 eV higher has a mean Kane energy of 1 eV. But absorption is strong just above that gap, so the transition across the least direct gap doesn't describe the edge.", "The polarisations' onsets lie close together: their spread, from where one reaches 1 per μm to where all do, is 0.04 eV.", "Up to 12 eV, the mean ε₂, smoothed by 0.1 eV, has peaks of 5.8 at 5.8 eV, 3.5 at 8.0 eV, 3.3 at 9.4 eV and 2.6 at 10.9 eV.", "The remaining notes are on the crystal's structure and ground state.", "The crystal's relaxation began in space group P2_1 with 32 atoms in the primitive cell, and ended within 0.03 Å of the higher symmetry of space group C2."]}, "run_times": {"this_property": ["HSE06 single point with band energies (16 atoms, 45 k-points, bands at 6 k-points): 45 s on 16 vCPUs (Intel Xeon).", "r²SCAN single point with independent-particle optics (16 atoms, 96 k-points, 48-point k-mesh for the optics, 111 bands, k·p interpolation between the k-points): 56 s on 4 vCPUs (Intel Xeon).", "r²SCAN single point with independent-particle optics (16 atoms, 96 k-points, 1 k-point for the optics, 37 empty bands): 33 s on 4 vCPUs (Intel Xeon).", "Together these used 18 vCPU-minutes."]}}